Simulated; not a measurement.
{"material": "amorphous Hf₃₁Ta₂₆Sr₂₃Si₂₀ oxide", "family": "amorphous high-κ oxides", "design": {"base": "Ta", "second": "Sr", "second_percent": 23, "third": "Si", "third_percent": 20, "fourth": "Hf", "fourth_percent": 31, "nitrogen": 0}, "nominal_atomic_percent": {"Hf": 10.69, "O": 65.52, "Si": 6.9, "Sr": 7.93, "Ta": 8.97}, "method": "One cell of this glass, which learned potentials quenched from the melt and DFT then relaxed. One cell's values scatter about the glass's. Springs kept the hot anions from pairing. So fast a quench leaves more disorder than a real glass has, and the composition may really crystallise or unmix. VASP then calculated the cells in r²SCAN+rVV10 at one k-point, without spin. A cell counts as relaxed if no force is over 0.15 eV/Å. A learned potential proposes how the ions follow a strain or a field, and directions in which it slides are pinned. That can leave one cell's modulus a fifth too high. The moduli are Voigt's averages, an upper bound. Neighbours are counted within 1.32 times the cation's usual distance to its three nearest anions, and their means are over the cations. The mean bond length averages each kind of bond's median. The formation energy is from the elements' crystals and molecules, whose runs had their own cutoff and k-meshes, with no correction. The electrons' responses are plain r²SCAN's. The spectrum is of independent electrons on a finer mesh, with the empty bands raised by HSE06's shift. Tauc's line is fitted where α is 30,000 to 200,000 per cm, and no gap is given where it ends well below the cells' lowest transitions. The index is at 633 nm, from ε∞ in a finite field, with that spectrum's dispersion.", "check_against_measurements": {"summary": "Against measurements on dense films and bulk glasses of oxides and oxynitrides, this method's mean error, and its root-mean-square error in a change, were: density 1% low and 5% (45 cases); Young's modulus 18% low and 21% (29 cases); index 1% high and 3% (34 cases); dielectric constant κ 3% low and 37% (76 cases); Tauc gap 13% low and 23% (31 cases, and 1 with no value). Over amorphous materials of all sorts, they were 1% high and 2% for 50 bond lengths, and 1% high and 13% for 53 coordination numbers. No formation energy or thermal conductivity was compared.", "properties": {"density": {"bar": "met", "least_change_taken_as_resolved": "12%"}, "Young's modulus": {"bar": "missed, with an error in a change of 21% (23% among films), against a bar of 11% and 64% for predicting no change", "least_change_taken_as_resolved": "26%"}, "refractive index": {"bar": "missed, with an error in a change of 4.1% among films, against a bar of 3.5% and 19% for predicting no change", "least_change_taken_as_resolved": "7%"}, "dielectric constant κ": {"bar": "missed, with an error in a change of 37% (45% among films), against a bar of 15% and 90% for predicting no change", "least_change_taken_as_resolved": "57%"}, "Tauc gap": {"bar": "missed, with an error in a change of 23%, against a bar of 9% and 39% for predicting no change", "least_change_taken_as_resolved": "26%"}, "mean bond length": {"bar": "missed, with an error in a change of 2.7% among films, against a bar of 2% and 22% for predicting no change", "least_change_taken_as_resolved": "4%"}, "mean coordination number": {"bar": "missed, with an error in a change of 13% (15% among films), against a bar of 10% and 69% for predicting no change", "least_change_taken_as_resolved": "17%"}}}, "atoms_in_the_cell": {"Hf": 11, "O": 64, "Si": 7, "Sr": 8, "Ta": 8}, "density_g_per_cm3": 6.469, "youngs_modulus_gpa": 72.984, "mean_coordination": 5.971, "mean_bond_length_angstrom": 2.155, "formation_energy_ev_per_atom": -3.337, "static_dielectric_constant": 12.996, "refractive_index": 1.879, "tauc_gap_ev": 5.215, "bulk_modulus_gpa": 61.443, "shear_modulus_gpa": 28.027, "electronic_dielectric_constant": 3.432, "hse06_gap_between_levels_at_gamma_ev": 4.743, "failures": [], "structure_from_the_learned_potential": {"cubic_cell_side_angstrom": 11.136, "positions_angstrom": {"Hf": [[2.208, 0.797, 3.442], [10.9, 3.852, 3.307], [4.761, 8.83, 3.264], [5.39, 5.723, 1.158], [1.416, 5.944, 4.767], [0.995, 4.938, 8.009], [6.939, 5.156, 7.539], [2.511, 0.588, 9.518], [4.587, 3.362, 9.058], [6.912, 1.312, 7.213], [3.708, 6.482, 9.116]], "O": [[10.418, 9.873, 7.295], [2.803, 4.535, 8.979], [2.581, 8.964, 0.773], [9.227, 1.261, 2.032], [7.834, 8.416, 6.558], [1.543, 1.447, 7.87], [8.904, 9.513, 4.373], [0.45, 1.788, 3.047], [3.537, 6.967, 7.167], [8.536, 4.704, 6.452], [4.173, 10.594, 10.425], [7.345, 0.074, 0.311], [2.646, 6.431, 10.991], [3.352, 10.601, 7.906], [6.537, 3.235, 8.057], [0.982, 1.715, 10.618], [5.704, 1.901, 5.588], [2.513, 1.608, 5.295], [0.851, 10.51, 4.557], [2.907, 9.84, 3.362], [4.104, 8.479, 9.298], [8.223, 0.024, 8.244], [6.763, 8.28, 3.625], [8.221, 7.714, 0.68], [6.04, 10.383, 6.833], [8.821, 2.084, 6.879], [1.542, 6.99, 8.833], [0.58, 6.15, 6.535], [7.623, 0.392, 5.191], [1.805, 3.804, 6.521], [3.627, 2.091, 10.292], [4.744, 8.25, 5.233], [0.422, 8.89, 2.46], [4.635, 4.385, 0.002], [6.661, 9.079, 9.206], [7.327, 5.176, 1.11], [5.592, 7.187, 10.812], [5.236, 9.728, 1.467], [4.397, 7.337, 1.98], [10.864, 5.87, 3.624], [0.357, 5.243, 10.159], [3.499, 5.923, 4.806], [10.471, 3.739, 7.958], [5.665, 0.878, 8.811], [1.578, 7.957, 4.676], [6.55, 1.931, 3.131], [9.472, 1.842, 10.766], [10.445, 3.187, 5.223], [8.761, 4.059, 3.228], [5.609, 4.548, 2.868], [1.407, 0.117, 1.515], [7.36, 2.648, 0.734], [1.711, 4.263, 3.6], [1.271, 10.182, 9.897], [3.566, 1.859, 2.61], [10.949, 3.438, 1.281], [5.806, 5.928, 6.11], [10.362, 10.704, 0.425], [9.168, 8.329, 9.342], [5.661, 10.66, 4.04], [5.243, 5.321, 8.695], [7.815, 5.981, 9.226], [3.853, 2.553, 7.411], [0.22, 7.756, 0.004]], "Si": [[8.303, 1.243, 0.643], [1.129, 6.663, 10.392], [2.385, 2.294, 6.759], [4.437, 6.771, 5.824], [1.38, 9.236, 3.73], [6.292, 0.988, 4.405], [9.586, 3.489, 6.564]], "Sr": [[2.235, 3.807, 0.395], [9.313, 7.642, 2.828], [10.415, 1.094, 8.706], [9.955, 0.635, 4.596], [1.583, 8.841, 7.158], [9.272, 4.324, 10.659], [4.027, 3.543, 4.444], [5.202, 1.012, 0.9]], "Ta": [[7.223, 3.663, 2.368], [0.71, 9.577, 0.528], [11.036, 1.408, 1.075], [5.109, 10.221, 8.492], [7.524, 7.627, 10.179], [7.211, 9.443, 5.029], [4.274, 8.789, 0.166], [8.759, 9.417, 7.899]]}}, "structure_relaxed_by_dft": {"cubic_cell_side_angstrom": 11.103, "positions_angstrom": {"Hf": [[2.2, 0.747, 3.443], [10.891, 3.795, 3.305], [4.779, 8.813, 3.252], [5.383, 5.69, 1.13], [1.436, 5.807, 4.839], [0.941, 4.962, 8.014], [6.928, 5.209, 7.523], [2.472, 0.577, 9.47], [4.577, 3.371, 9.014], [6.897, 1.376, 7.235], [3.644, 6.476, 8.996]], "O": [[10.069, 10.065, 7.169], [2.777, 4.533, 8.929], [2.565, 8.934, 0.713], [9.17, 1.261, 2.039], [7.796, 8.328, 6.496], [1.562, 1.513, 7.833], [8.965, 9.448, 4.323], [0.42, 1.716, 3.075], [3.431, 6.94, 7.073], [8.488, 4.701, 6.413], [4.153, 10.562, 10.357], [7.303, 0.033, 0.32], [2.691, 6.425, 10.934], [3.333, 10.51, 7.835], [6.541, 3.281, 8.056], [0.978, 1.669, 10.592], [5.684, 1.839, 5.587], [2.468, 1.643, 5.26], [0.91, 10.395, 4.628], [2.909, 9.767, 3.337], [4.188, 8.417, 9.282], [8.107, 0.226, 8.446], [6.767, 8.223, 3.571], [8.452, 7.587, 0.647], [6.258, 10.314, 6.923], [8.799, 2.085, 6.829], [1.493, 6.992, 8.824], [0.495, 6.192, 6.567], [7.642, 0.365, 5.153], [1.761, 3.897, 6.456], [3.574, 2.095, 10.215], [4.721, 8.233, 5.205], [0.445, 8.836, 2.47], [4.653, 4.323, 11.085], [6.673, 9.088, 9.204], [7.315, 5.137, 1.065], [5.742, 7.224, 10.88], [5.184, 9.753, 1.461], [4.383, 7.345, 1.925], [10.892, 5.799, 3.659], [0.385, 5.207, 10.168], [3.513, 5.866, 4.733], [10.409, 3.746, 7.959], [5.511, 0.955, 8.731], [1.589, 7.838, 4.675], [6.512, 1.931, 3.129], [9.442, 1.824, 10.75], [10.452, 3.193, 5.235], [8.765, 4.063, 3.202], [5.62, 4.561, 2.848], [1.403, 0.091, 1.517], [7.313, 2.616, 0.71], [1.74, 4.175, 3.584], [1.22, 10.141, 9.839], [3.55, 1.81, 2.596], [10.935, 3.4, 1.282], [5.766, 5.927, 6.096], [10.309, 10.659, 0.452], [9.135, 8.448, 9.223], [5.667, 10.596, 4.04], [5.232, 5.359, 8.685], [7.859, 5.996, 9.191], [3.853, 2.688, 7.291], [0.218, 7.701, 0.048]], "Si": [[8.262, 1.21, 0.64], [1.143, 6.639, 10.394], [2.371, 2.376, 6.702], [4.398, 6.75, 5.766], [1.409, 9.13, 3.748], [6.303, 0.956, 4.395], [9.551, 3.501, 6.546]], "Sr": [[2.23, 3.761, 0.387], [9.335, 7.52, 2.869], [10.365, 1.077, 8.686], [10.001, 0.574, 4.787], [1.277, 8.808, 7.089], [9.244, 4.299, 10.631], [4.071, 3.494, 4.399], [5.166, 1.048, 0.854]], "Ta": [[7.223, 3.64, 2.349], [0.696, 9.53, 0.541], [10.986, 1.378, 1.103], [5.062, 10.205, 8.495], [7.617, 7.619, 10.176], [7.272, 9.381, 4.973], [4.289, 8.719, 0.19], [8.419, 9.552, 7.893]]}}, "run_times": ["melt and quench on the learned potential PET-MAD-S 1.6 (with VASP's single points, to correct its pressure), 6 runs (98 to 102 atoms): 6,413 to 8,268 s each on 4 vCPUs (AMD EPYC).", "r²SCAN+rVV10 relaxation in VASP, 6 runs (98 to 102 atoms): 409 to 2,184 s each on 16 vCPUs (AMD EPYC, Intel Xeon).", "r²SCAN response to a field in VASP, 4 runs (98 to 102 atoms): 995 to 2,995 s each on 16 vCPUs (AMD EPYC, Intel Xeon).", "r²SCAN+rVV10 force constants in VASP, 4 runs (98 to 102 atoms): 769 to 1,602 s each on 16 vCPUs (AMD EPYC).", "r²SCAN+rVV10 elastic constants in VASP, 5 runs (98 to 102 atoms): 1,031 to 1,876 s each on 16 vCPUs (AMD EPYC).", "HSE06 levels in VASP, 4 runs (98 to 102 atoms): 220 to 429 s each on 16 vCPUs (AMD EPYC).", "r²SCAN optical spectrum in VASP, 4 runs (98 to 102 atoms): 550 to 794 s each on 16 vCPUs (AMD EPYC, Intel Xeon).", "r²SCAN response to a field in VASP (again, by damped steps, as the Born charges had missed their sum rule) (102 atoms): 1,980 s on 16 vCPUs (Intel Xeon).", "r²SCAN+rVV10 elastic constants in VASP, with no result: 1,473 s on 16 vCPUs (Intel Xeon)."]}